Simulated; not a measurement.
{"formula": "Au2Al", "space_group": "Pnma", "property": "electric field gradients and quadrupole couplings", "method": {"name": "r²SCAN", "program": "dft", "known_error": "These runs use's own PAW data, which differ from the ground state's."}, "notes": ["The gradients are for atoms at rest. Vzz is the tensor's principal value of largest size. A coupling is the size of eQVzz/h, for the isotope's tabulated quadrupole moment Q (Stone, IAEA, INDC(NDS)-0833, 2021). A site's number counts its element's sites in the structure's order.", "Spin–orbit coupling is left out, which can move the gradients at and beside Au. In our tests it moved some heavy elements' by next to nothing, and Bi's in Bi₂Se₃ by over half.", "The remaining notes are on the crystal's structure and ground state.", "A crystal with this formula and space group has been made, but this one began from another, predicted structure, and needn't have the same arrangement of atoms."], "caution": "Some of these results are doubtful; see the notes after them.", "values": {"sites": {"Au1": {"Vzz_1e21_V_per_m2": -8.12, "asymmetry": 0.31, "Vzz_axis": "towards a neighbouring Au", "isotope": "197Au", "quadrupole_coupling_size_MHz": 107, "highest_NQR_line_MHz": 54.5}, "Au2": {"Vzz_1e21_V_per_m2": 3.44, "asymmetry": 0.57, "Vzz_axis": "at 35° to its shortest bond (to Al)", "isotope": "197Au", "quadrupole_coupling_size_MHz": 45.6, "highest_NQR_line_MHz": 24.0}, "Al": {"Vzz_1e21_V_per_m2": 1.07, "asymmetry": 0.01, "isotope": "27Al", "quadrupole_coupling_size_MHz": 3.79, "highest_NQR_line_MHz": 1.14}}}, "structure": {"cell": {"a": 5.571, "b": 4.433, "c": 8.081}, "sites": [["Au", "4c", 0.0153, 0.25, 0.2026], ["Au", "4c", 0.1722, 0.25, 0.5706], ["Al", "4c", 0.2027, 0.25, 0.8984]], "relaxed_in": "r²SCAN", "starting_structure": "a calculated one from the Alexandria database"}, "ground_state": {"method": "r²SCAN", "program": "dft", "energy_above_hull_meV_per_atom": 54, "magnetic_order": "none"}, "notes_on_the_results": {"notes": ["By Löwdin's projections in the DFT code, Au1's d orbitals hold 9.66 electrons, and dxy + dx²−y² − (dxz + dyz)/2 − dz² is −0.01, with z along the axis of Vzz; Au2's d orbitals hold 9.65 electrons, and dxy + dx²−y² − (dxz + dyz)/2 − dz² is −0.01, with z along the axis of Vzz. These counts move charge from anions to cations, so they compare only between sites with like neighbours, and to about 0.03 electron. A positive imbalance makes Vzz more positive, but uneven p orbitals, which aren't counted, often outweigh it.", "The gradient at Au1 and Au2 is less sure than the known error says. Those of linear gold(I) were 11 to 38% too small, and those of square-planar gold(III) up to 1.9 mm/s off, most of all where the measured one is near zero.", "At Al, a coarser mesh of k-points may change the gradient by up to a quarter, or by 0.04 × 10²¹ V/m² where it is small.", "The remaining notes are on the crystal's structure and ground state.", "Another structure of this formula, one built by analogy in space group Cmc2_1, lies 51 meV per atom below the crystal.", "Another structure of this formula, one from the Materials Project in space group Pnnm, lies 45 meV per atom below the crystal."]}, "run_times": {"this_property": ["r²SCAN single point with electric field gradients (12 atoms, 924 k-points): 45 s on 4 vCPUs (Intel Xeon).", "r²SCAN single point with electric field gradients on a coarser k-mesh as a check (12 atoms, 450 k-points): 42 s on 4 vCPUs (Intel Xeon).", "r²SCAN single point (12 atoms, 450 k-points): 17 s on 16 vCPUs (Intel Xeon).", "Together these used 10 vCPU-minutes."]}}